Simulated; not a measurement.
{"formula": "FeSeO4·H2O", "space_group": "C2/c", "property": "relaxed structure and formation energy", "method": {"name": "r²SCAN+U (U = 2.5 eV on Fe)", "program": "dft", "known_error": "On oxides and halides with a U in our tests, it missed measured formation enthalpies by 0.03 eV per atom and volumes by 1% on average. Its competing phases and elements may have used any of our builds. Put on one zero, their energies agreed within 0.13 meV per atom in nine of ten, but about one magnetic run in fifty ended in another state."}, "notes": ["The hull is built from a list of measured and predicted phases of these elements, in the same method. Most of those were relaxed by a learned potential and then loosely by DFT, which in a few left the potential's cell as it was.", "The energies of the metals with a U, and of O₂, F₂ and Cl₂, each have a shift that is fitted to measured formation enthalpies.", "The formation energy leaves out zero-point energy, which matters with so much hydrogen.", "A label such as O1 counts that element's sites, in the structure's order.", "The formation energy is relative to Fe's fitted energy, H₂ molecules, trigonal Se and O₂'s fitted energy.", "Our list of phases has no other structure of this formula, so none was compared.", "Its gap is called direct or indirect in the zone of the magnetic cell, which is twice as large as the crystal's primitive cell and folds its bands.", "In our tests on oxides, the gap in r²SCAN with a U missed measured ones by 0.5 eV on average, and was about as often too wide as too narrow.", "r²SCAN+U can choose the wrong magnetic order, or give one to a crystal that really has none."], "caution": "Some of these results are doubtful; see the notes after them.", "values": {"formation_energy_eV_per_atom": -1.124, "energy_above_hull_meV_per_atom": 40, "band_gap_eV": 2.35, "gap_is_direct": true, "least_direct_gap_eV": 2.35, "density_g_per_cm3": 3.63, "volume_Å3_per_atom": 11.03, "magnetic_order": "antiferromagnetic", "kind_of_order_is_decided_in_this_method": true, "net_moment_μB_per_formula_unit": 0.0, "dimensions_of_bonding": 3, "is_polar": false, "nearest_neighbours_Å": {"H–O": 0.98, "Se–O": 1.64, "Fe–O": 2.07}, "neighbours": {"Fe": "6 O (2 at 2.07, 2 at 2.10 and 2 at 2.25 Å) [FeO₆ octahedron, angles 84 to 96°]", "H": "1 O at 0.98 Å, facing 1 O at 1.79 Å (O–H···O 160°)", "Se": "4 O (2 at 1.64 and 2 at 1.66 Å) [SeO₄ tetrahedron]", "O1": "2 H at 0.98 Å (108° apart) and 2 Fe at 2.25 Å (Fe–O–Fe 122°)", "O2": "1 Se at 1.64 Å and 1 Fe at 2.10 Å (Se–O–Fe 132°)", "O3": "1 Se at 1.66 Å and 1 Fe at 2.07 Å (Se–O–Fe 127°)"}, "shortest_distances_of_other_pairs_Å": {"Fe–Fe": 3.93}, "lowest_mixture_of_other_formulas": [{"formula": "Fe(SeO4)(OH)", "space_group": "Cc", "share_of_atoms": 0.444, "formation_energy_eV_per_atom": -1.127, "structure_is_from": "our own calculations"}, {"formula": "Fe2(SeO3)3·3H2O", "space_group": "R3c", "share_of_atoms": 0.426, "formation_energy_eV_per_atom": -1.157, "structure_is_from": "the Materials Project"}, {"formula": "FeO(OH)", "space_group": "Pnma", "share_of_atoms": 0.074, "formation_energy_eV_per_atom": -1.488, "structure_is_from": "the Materials Project"}, {"formula": "H2O", "space_group": "Cmc2_1", "share_of_atoms": 0.056, "formation_energy_eV_per_atom": -1.094, "structure_is_from": "the Materials Project"}], "energy_above_that_mixture_meV_per_atom": 40}, "structure": {"cell": {"a": 7.143, "b": 8.027, "c": 7.725, "beta": 116.26}, "sites": [["Fe", "4c", 0.25, 0.25, 0], ["H", "8f", 0.0804, 0.0414, 0.7044], ["Se", "4e", 0, 0.4135, 0.25], ["O", "4e", 0, 0.8863, 0.25], ["O", "8f", -0.0091, 0.2993, 0.4218], ["O", "8f", 0.2107, 0.4659, 0.8422]], "relaxed_in": "r²SCAN+U (U = 2.5 eV on Fe)", "before_relaxation": {"source": "a calculated one from the Open Quantum Materials Database", "space_group": "C2/c", "cell": {"a": 7.048, "b": 7.691, "c": 7.596, "beta": 117.46}, "sites": [["Fe", "4c", 0.25, 0.25, 0], ["H", "8f", 0.0841, 0.0354, 0.703], ["Se", "4e", 0, 0.401, 0.25], ["O", "4e", 0, 0.8896, 0.25], ["O", "8f", 0.0061, 0.2834, 0.4354], ["O", "8f", 0.2159, 0.4687, 0.8357]]}}, "notes_on_the_results": {"notes": ["DFT reaches this structure both by itself and after a learned potential has taken the relaxation's first steps. No distortion of lower symmetry was looked for, except any that an order of spins or orbitals brings, so the crystal may be unstable against one.", "Through its 6 O, Fe shares corners with 2 Fe (Fe–O–Fe 122°) and 4 Se. Through its 4 O, Se shares corners with 4 Fe.", "Occupations of the d shells' natural orbitals, out of 1 for each spin, with U = 2.5 eV on Fe: Fe, majority 1.00 × 3, 0.99 × 2 and minority 0.98, 0.11, 0.07, 0.03 × 2.", "The electrons with a U may settle in several states, and this is the lowest that a search found in this cell."]}, "run_times": {"relaxation_and_ground_state": ["The learned potential PET-OMat, first guess at the structure, which DFT may not use (18 atoms): 11 s on 4 vCPUs (AMD EPYC).", "r²SCAN+U single point, 15 runs: from 12 s (18 atoms, 32 k-points, light settings) to 40 s (36 atoms, 16 k-points, spin-polarised, light settings) on 4 vCPUs (Intel Xeon), summing to 6.5 min.", "r²SCAN+U single point, 7 runs (spin-polarised): from 8 s (36 atoms, 24 k-points, light settings) to 28 s (36 atoms, 120 k-points) on 16 vCPUs (Intel Xeon), summing to 2.1 min.", "r²SCAN+U search for the lowest filling of the orbitals, 3 runs (spin-polarised, light settings): from 59 s (36 atoms, 8 k-points) to 67 s (18 atoms, 18 k-points) on 4 vCPUs (Intel Xeon), summing to 3.2 min.", "r²SCAN+U relaxation, 2 runs (18 atoms, spin-polarised): 26 s (48 k-points, 8 steps) and 30 s (36 k-points, 7 steps) on 16 vCPUs (Intel Xeon).", "r²SCAN+U single point with band energies, 2 runs (36 atoms, 120 k-points, spin-polarised): 59 s (bands at 76 k-points) and 68 s (bands at 16 k-points) on 16 vCPUs (Intel Xeon).", "Together these used 2.0 vCPU-hours."]}}